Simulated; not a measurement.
{"material": "amorphous SiO₂/largely crystalline HfO₂ with an oxide layer of 75% Ce and 25% Eu", "family": "dipole layers between amorphous silica and largely crystalline hafnia", "design": {"dopant": "Eu", "codopant": "Ce", "share": 75}, "added_cations_1e14_per_cm2": {"Ce": 5.44, "Eu": 1.81}, "method": "Learned potentials made this structure. NEP89 quenched the two films, and PET-MAD relaxed them, and then, with every mass set to 25 u, melted the middle of the stack at 5000 K, held it at 3200 K for 4.5 ps, cooled it to 1400 K in 9 ps and then to 100 K, and relaxed it. r²SCAN in VASP at 420 eV (PAW, Γ point, dipole correction) then relaxed it for up to 12 steps, towards 0.12 eV/Å. Atoms tagged 0 stayed where the potentials put them, and those tagged 2 moved as one body. A threshold shift is the vacuum step of a blank, which is the same stack with a layer of HfO₂, less this stack's. The learned potential is poor for open 4f shells, so it melted Y in place of Eu, and only the DFT relaxation tells the two apart. There Eu is trivalent, with its 4f electrons held in the core, so their levels are left out of the gap. Our DFT code has no PAW file of Eu, Gd or Yb with 4f in the core, so VASP calculated these cells. The undoped ones are our DFT code's.", "check_against_measurements": "This method missed its check: for six elements, differences between mean shifts were 0.32 V off, where 0.25 was allowed and predicting no change gives 0.44. That supports a large change's direction, and not its size. The other quantities are unchecked. No measured shift was compared for Ce. No measured shift was compared for Eu.", "limits": "There is no silicon channel, gate metal or fixed charge, and the layer was put at the interface by hand. The potentials have no explicit long-range electrostatics. PET-MAD's energies favour large dipoles more than r²SCAN's do, so it probably exaggerates differences between layers. The slab's free faces can set its gap. The melt's height is fixed by an assumed volume for each oxide, which the added thickness mostly repeats.", "note": "This is one small glass. Its step scatters from glass to glass by 0.6 to 1.2 V, depending on the layer, so only the mean of many is a prediction. A state's shares are of its weight inside VASP's PAW spheres, and another division would give other shares.", "zero_of_the_shifts": "The blank only adds HfO₂ to HfO₂, which should shift nothing, yet its vacuum step lies 0.26 ± 0.05 V from that of the stack with no layer, for an unknown cause. So the zero of these shifts is unsure by about that much, and those from the blank were mostly more negative than the measured ones.", "threshold_shift_of_all_cells_V": {"mean": -0.483, "standard_error": 0.062, "cells": 123, "mean_from_the_stack_with_no_layer": -0.203}, "r2SCAN": {"vacuum_step_hafnia_less_silica_eV": -1.262, "slab_gap_eV": 1.41, "highest_filled_state_shares": {"Si": 0.01, "O": 0.97, "Hf": 0.0, "Eu": 0.0, "Ce": 0.02}, "lowest_empty_state_shares": {"Si": 0.0, "O": 0.02, "Hf": 0.01, "Eu": 0.0, "Ce": 0.97}, "threshold_shift_V": -0.004, "largest_force_left_eV_per_angstrom": 0.337, "dopants": {"Ce": {"effective_coordination_number": 4.74, "oxygen_bond_angstrom": 2.192, "share_of_its_oxygens_on_Si": 0.38, "share_of_its_oxygens_on_Hf": 0.62}, "Eu": {"effective_coordination_number": 6.03, "oxygen_bond_angstrom": 2.38, "share_of_its_oxygens_on_Si": 0.55, "share_of_its_oxygens_on_Hf": 0.36}}, "Si_O_Si_bridges": 42, "oxygens_on_one_Si": 13, "O_O_bonds": 0}, "structure_from_the_learned_potentials": {"cell_angstrom": [10.5, 10.5, 29.0], "elements": "Si O Si O O O O O O Si O O Si O O O Si O O O Si O O O Si O O O O O Si O Si Si Si Si Si Si O O O O O Si Si O O O Si O O Si O Si Si O O Si O Si O O O O Si O O O O O Si O O O O Hf O O O O Hf O O Hf O Hf Hf O O O O O Hf O Hf O Hf O Hf Hf Hf O Hf O Hf O Hf O Hf O O Hf O O Hf O Hf O O O O O O Hf Hf Hf Hf O O O O Hf O O O O O O O O O Hf O O O O Eu O O Ce O O Ce O O Ce O O Eu O O Ce O O O Ce Ce", "tags": "11010110011110111000000011111010111100011100100100101001100110111001000112222112122212121111211211121212221122211211221112111221122222221111221211111111111111111111111", "positions_angstrom": [[1.207, 6.991, 10.739], [1.127, 5.4, 10.601], [9.562, 9.841, 6.291], [3.647, 2.834, 16.643], [8.583, 8.67, 5.683], [3.414, 5.437, 9.711], [10.317, 7.52, 11.456], [3.155, 3.699, 7.846], [9.185, 4.072, 5.586], [3.232, 8.941, 11.708], [2.855, 9.714, 10.335], [1.012, 4.942, 14.337], [7.681, 8.422, 9.462], [2.905, 9.26, 7.578], [8.403, 2.559, 13.03], [6.545, 2.886, 10.172], [1.942, 9.35, 9.033], [1.441, 1.63, 7.281], [7.373, 2.01, 5.765], [2.531, 6.176, 7.296], [7.741, 3.559, 6.217], [5.068, 5.57, 7.575], [2.299, 7.861, 5.355], [6.284, 1.317, 8.037], [1.748, 3.813, 13.423], [1.475, 3.18, 9.656], [8.764, 1.565, 9.531], [2.422, 7.525, 11.746], [9.548, 4.267, 17.848], [8.574, 0.166, 7.308], [5.888, 9.987, 11.265], [7.752, 3.458, 7.872], [4.027, 3.676, 15.281], [7.331, 2.275, 8.921], [5.158, 2.414, 10.999], [8.83, 6.818, 11.723], [7.122, 0.737, 6.78], [2.515, 6.272, 5.678], [0.587, 4.054, 7.301], [0.759, 7.889, 14.136], [3.826, 3.107, 10.495], [4.841, 8.82, 11.772], [2.121, 0.061, 5.377], [1.067, 1.28, 5.712], [3.963, 9.458, 14.386], [4.037, 5.784, 5.201], [10.129, 0.573, 5.378], [0.712, 10.461, 9.132], [3.575, 5.255, 8.13], [0.416, 9.106, 6.802], [7.888, 7.137, 10.416], [7.108, 8.424, 6.382], [9.018, 9.311, 9.565], [5.492, 5.781, 6.015], [1.964, 9.177, 6.252], [6.478, 9.374, 9.898], [5.072, 0.8, 10.807], [1.657, 3.068, 8.018], [7.347, 8.009, 7.941], [2.551, 4.26, 10.559], [2.876, 9.699, 13.147], [6.373, 9.893, 6.222], [1.37, 7.856, 9.359], [2.648, 4.419, 12.228], [9.776, 0.184, 9.913], [0.985, 2.749, 5.003], [1.237, 5.369, 5.13], [5.519, 2.673, 12.532], [6.233, 7.219, 5.749], [6.572, 4.59, 5.689], [0.334, 4.105, 5.701], [0.385, 2.142, 16.578], [7.986, 7.531, 15.87], [2.306, 8.243, 22.176], [0.543, 3.31, 23.991], [4.055, 7.129, 22.463], [5.8, 5.723, 21.977], [2.136, 4.088, 18.652], [3.21, 9.57, 15.849], [7.559, 0.503, 23.928], [5.904, 0.655, 19.792], [4.051, 3.314, 23.989], [0.549, 0.5, 23.934], [4.049, 1.878, 22.465], [9.391, 9.535, 17.535], [0.555, 7.126, 22.47], [9.166, 5.494, 19.745], [7.547, 3.312, 23.987], [0.675, 2.785, 12.82], [4.063, 1.639, 20.302], [9.016, 6.932, 18.226], [3.647, 5.229, 15.294], [9.297, 4.462, 23.564], [7.378, 9.786, 19.251], [5.891, 5.967, 19.86], [2.293, 0.466, 21.979], [0.344, 8.061, 18.223], [5.864, 2.169, 18.384], [9.154, 0.293, 19.81], [2.297, 4.461, 23.564], [0.454, 2.908, 18.692], [5.799, 2.994, 22.169], [7.662, 3.222, 17.663], [4.047, 5.753, 23.93], [0.545, 1.876, 22.462], [4.061, 8.561, 23.991], [7.46, 8.321, 17.689], [0.703, 6.746, 19.821], [5.8, 4.463, 23.558], [7.554, 8.562, 23.989], [5.805, 8.246, 22.168], [4.19, 8.533, 17.562], [0.454, 1.494, 20.251], [9.298, 5.722, 21.984], [2.6, 5.852, 19.565], [7.351, 4.547, 19.308], [9.308, 9.714, 23.56], [9.308, 8.244, 22.176], [5.832, 7.239, 18.298], [10.484, 4.108, 20.179], [0.167, 9.408, 19.87], [0.56, 8.559, 23.997], [2.231, 1.528, 18.315], [3.86, 2.88, 18.639], [9.36, 0.648, 16.238], [7.55, 1.878, 22.458], [5.808, 9.711, 23.559], [7.629, 6.876, 20.425], [7.841, 1.944, 16.069], [5.802, 0.469, 21.977], [7.546, 5.755, 23.936], [7.555, 7.129, 22.464], [4.052, 0.503, 23.933], [2.296, 2.99, 22.179], [9.303, 0.469, 21.973], [2.291, 5.718, 21.981], [9.123, 1.667, 18.305], [4.451, 9.801, 19.063], [4.092, 6.975, 20.407], [2.821, 2.915, 14.351], [0.549, 5.751, 23.941], [2.306, 9.712, 23.565], [7.594, 1.577, 20.426], [9.297, 2.996, 22.171], [3.058, 6.867, 17.935], [4.43, 4.586, 19.485], [9.96, 9.47, 13.244], [4.503, 7.935, 14.403], [0.446, 0.144, 15.002], [9.535, 3.165, 11.562], [8.348, 7.7, 13.009], [5.965, 9.128, 16.634], [6.654, 1.719, 14.019], [5.155, 0.029, 14.366], [6.956, 10.22, 12.44], [9.269, 5.781, 16.025], [5.539, 3.264, 15.048], [10.02, 0.407, 11.485], [6.767, 8.667, 14.332], [0.596, 6.826, 16.627], [8.942, 5.222, 11.893], [2.079, 1.165, 15.911], [7.561, 4.694, 16.336], [2.034, 9.221, 18.03], [8.373, 10.202, 14.718], [2.204, 6.784, 14.82], [2.21, 10.419, 19.797]]}, "structure_after_r2SCAN": {"cell_angstrom": [10.5, 10.5, 29.0], "elements": "Si O Si O O O O O O Si O O Si O O O Si O O O Si O O O Si O O O O O Si O Si Si Si Si Si Si O O O O O Si Si O O O Si O O Si O Si Si O O Si O Si O O O O Si O O O O O Si O O O O Hf O O O O Hf O O Hf O Hf Hf O O O O O Hf O Hf O Hf O Hf Hf Hf O Hf O Hf O Hf O Hf O O Hf O O Hf O Hf O O O O O O Hf Hf Hf Hf O O O O Hf O O O O O O O O O Hf O O O O Eu O O Ce O O Ce O O Ce O O Eu O O Ce O O O Ce Ce", "tags": "11010110011110111000000011111010111100011100100100101001100110111001000112222112122212121111211211121212221122211211221112111221122222221111221211111111111111111111111", "positions_angstrom": [[1.132, 7.022, 10.738], [1.095, 5.437, 10.534], [9.562, 9.841, 6.291], [3.249, 3.191, 16.611], [8.583, 8.67, 5.683], [3.418, 5.447, 9.707], [10.224, 7.492, 11.473], [3.155, 3.699, 7.846], [9.185, 4.072, 5.586], [3.121, 9.002, 11.744], [2.853, 9.728, 10.318], [0.952, 4.962, 14.28], [7.589, 8.407, 9.484], [2.905, 9.26, 7.578], [8.344, 2.416, 13.034], [6.52, 2.887, 10.166], [1.92, 9.365, 9.024], [1.441, 1.63, 7.281], [7.373, 2.01, 5.765], [2.531, 6.176, 7.296], [7.741, 3.559, 6.217], [5.068, 5.57, 7.575], [2.299, 7.861, 5.355], [6.284, 1.317, 8.037], [1.701, 3.879, 13.339], [1.445, 3.188, 9.646], [8.731, 1.572, 9.524], [2.329, 7.584, 11.746], [9.051, 4.371, 17.809], [8.574, 0.166, 7.308], [5.825, 9.946, 11.292], [7.752, 3.458, 7.872], [3.9, 3.793, 15.226], [7.311, 2.283, 8.917], [5.13, 2.474, 11.013], [8.746, 6.776, 11.757], [7.122, 0.737, 6.78], [2.515, 6.272, 5.678], [0.587, 4.054, 7.301], [0.723, 8.091, 14.196], [3.789, 3.097, 10.455], [4.742, 8.844, 11.934], [2.121, 0.061, 5.377], [1.067, 1.28, 5.712], [3.619, 9.734, 14.464], [4.037, 5.784, 5.201], [10.129, 0.573, 5.378], [0.656, 10.449, 9.126], [3.575, 5.255, 8.13], [0.416, 9.106, 6.802], [7.815, 7.124, 10.445], [7.108, 8.424, 6.382], [8.884, 9.354, 9.645], [5.492, 5.781, 6.015], [1.964, 9.177, 6.252], [6.297, 9.27, 9.907], [5.087, 0.835, 10.948], [1.657, 3.068, 8.018], [7.347, 8.009, 7.941], [2.516, 4.277, 10.511], [2.685, 9.845, 13.103], [6.373, 9.893, 6.222], [1.303, 7.891, 9.361], [2.593, 4.449, 12.149], [9.727, 0.194, 9.911], [0.985, 2.749, 5.003], [1.237, 5.369, 5.13], [5.482, 2.866, 12.525], [6.233, 7.219, 5.749], [6.572, 4.59, 5.689], [0.334, 4.105, 5.701], [-0.082, 2.399, 16.522], [7.538, 7.614, 15.909], [1.849, 8.373, 22.05], [0.086, 3.44, 23.865], [3.598, 7.259, 22.336], [5.343, 5.853, 21.851], [1.679, 4.204, 18.621], [2.952, 10.265, 15.871], [7.102, 0.633, 23.802], [5.456, 0.77, 19.706], [3.594, 3.444, 23.863], [0.092, 0.631, 23.808], [3.591, 2.009, 22.338], [8.95, 9.648, 17.529], [0.098, 7.257, 22.343], [8.681, 5.602, 19.668], [7.089, 3.442, 23.861], [0.63, 2.792, 12.829], [3.617, 1.757, 20.205], [8.587, 7.047, 18.182], [3.667, 5.352, 15.039], [8.84, 4.592, 23.438], [6.953, 9.909, 19.249], [5.435, 6.103, 19.758], [1.836, 0.596, 21.853], [-0.118, 8.197, 18.152], [5.406, 2.274, 18.294], [8.72, 0.411, 19.743], [1.839, 4.591, 23.438], [-0.003, 3.05, 18.637], [5.341, 3.124, 22.043], [7.173, 3.3, 17.621], [3.59, 5.883, 23.804], [0.087, 2.006, 22.336], [3.604, 8.692, 23.865], [7.031, 8.469, 17.709], [0.321, 6.889, 19.694], [5.342, 4.593, 23.432], [7.097, 8.692, 23.863], [5.348, 8.376, 22.041], [3.842, 8.696, 17.406], [0.023, 1.622, 20.148], [8.84, 5.852, 21.857], [2.195, 6.016, 19.364], [6.887, 4.672, 19.256], [8.85, 9.844, 23.434], [8.851, 8.374, 22.049], [5.374, 7.406, 18.21], [10.02, 4.242, 20.1], [-0.232, 9.552, 19.771], [0.102, 8.689, 23.87], [1.814, 1.661, 18.167], [3.418, 3.021, 18.574], [8.998, 0.763, 16.24], [7.093, 2.008, 22.332], [5.35, 9.841, 23.433], [7.159, 7.024, 20.304], [7.595, 2.145, 15.988], [5.345, 0.6, 21.851], [7.088, 5.885, 23.81], [7.097, 7.259, 22.337], [3.594, 0.633, 23.806], [1.839, 3.12, 22.053], [8.846, 0.599, 21.846], [1.834, 5.848, 21.855], [8.699, 1.758, 18.241], [4.026, 9.926, 18.959], [3.632, 7.116, 20.275], [2.78, 2.984, 14.246], [0.092, 5.881, 23.815], [1.849, 9.842, 23.438], [7.145, 1.715, 20.307], [8.84, 3.126, 22.044], [2.714, 6.935, 17.674], [3.992, 4.742, 19.349], [9.732, 9.534, 13.272], [3.95, 8.185, 14.899], [0.085, 0.281, 15.069], [9.457, 3.093, 11.57], [8.237, 7.591, 13.082], [5.639, 9.392, 16.669], [6.492, 1.74, 13.994], [4.988, 0.037, 14.188], [6.99, 10.097, 12.389], [8.762, 5.867, 16.046], [5.335, 3.138, 15.176], [9.989, 0.463, 11.474], [6.444, 8.665, 14.25], [0.125, 6.903, 16.591], [8.869, 5.176, 11.918], [1.654, 1.563, 15.789], [7.013, 4.844, 16.406], [1.65, 9.214, 17.935], [8.02, 10.257, 14.787], [1.931, 6.781, 15.056], [1.801, 10.535, 19.663]]}, "run_times": ["melt and quench of 2 cells with the learned potential PET-MAD, 64 runs (167 atoms): 2,068 to 5,262 s each on 4 vCPUs (AMD EPYC, Intel Xeon).", "r²SCAN relaxation in VASP, 128 runs (167 atoms): 1,281 to 13,931 s each on 16 vCPUs (AMD EPYC, Intel Xeon).", "HSE06 single point in VASP, 4 runs (167 atoms): 1,666 to 3,541 s each on 16 vCPUs (AMD EPYC, Intel Xeon)."]}